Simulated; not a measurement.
{"formula": "IrSn", "space_group": "P6_3/mmc", "property": "lattice thermal conductivity", "of": {"temperature_K": 600}, "method": {"name": "the phonons' Boltzmann equation with three-phonon, four-phonon and isotope scattering but none by electrons, and wave-like tunnelling between branches, on forces from r²SCAN", "program": "The DFT code, phono3py 4.13 and FourPhonon 1.3, with our own scripts for the force constants", "known_error": "In our test on six metals, against the lattice's part in published calculations that have the electrons' scattering, three came within 15% and three were about 2 to 4 times too high, and four carbides and nitrides that we checked for their high values were 4 to 9 times too high."}, "notes": ["The conductivity is a mean over directions, for the perfect lattice as it is at 0 K, whether or not that survives to this temperature.", "The force constants were fitted to the forces in 84 randomly displaced supercells, without the long-range forces of Born charges, which need a gap.", "In r²SCAN the crystal has no gap, or one of under 0.1 eV. Heat that electrons carry, which is most of a good metal's, is left out, and so is their scattering of phonons. In our test, InAs, InSb and black phosphorus, whose calculated gaps are under 0.1 eV, came within 13% of their measured conductivities. Cu, TiC and θ-TaN came within 15% of the lattice's part in published calculations that have that scattering, but W was 4 times as high. Al was about 2 to 3.5 times as high as published even without it.", "The strongest bonds set the cubic forces' share, which says little of a loosely held atom.", "The carriers' medians are weighted by the heat that each mode carries, and that of the free path needn't be the product of the other two. These medians follow whichever modes still carry the heat, so more scattering can raise them.", "Branches are counted from the lowest at each wavevector.", "The phonons' mesh has 3,757 wavevectors, and a listed mode's share of the heat is that of all its equivalent wavevectors together. The modes nearest Γ also stand for the longer waves that the mesh misses, so their shares, and those of the lowest frequencies, depend on the mesh.", "Tunnelling between branches is in the conductivity, and is left out of the shares of the heat and of the medians. Tunnelling isn't calculated again for any figure in grains, with one isotope or without four-phonon scattering.", "The grains' walls are taken to scatter every phonon.", "The heat capacity and the diffusivity too are the vibrations' alone.", "The supercells' electrons are smeared by 0.2 eV, which weakens any anomaly that comes from the Fermi surface.", "Wavevectors q are in the reciprocal axes of the conventional cell.", "The values leave out spin–orbit coupling."], "values": {"conductivity_W_per_m_K": 3.3, "conductivity_by_axis_W_per_m_K": {"a": 2.5, "b": 2.5, "c": 4.9}, "isotopically_pure_conductivity_W_per_m_K": 3.3, "conductivity_in_100_nm_grains_W_per_m_K": 2.7, "lattice_thermal_diffusivity_mm2_per_s": 1.6, "isochoric_heat_capacity_MJ_per_m3_K": 2.11, "heat_carriers": {"median_free_path_nm": 7.7, "median_speed_km_per_s": 2.1, "median_lifetime_ps": 3.7, "percent_of_heat_capacity_that_carries_half_the_heat": 4.1}, "frequency_below_which_heat_is_carried_cm-1": {"50%": 57, "90%": 109}, "percent_of_heat_by_frequency_cm-1": {"0 to 20": 5, "20 to 40": 21, "40 to 60": 27, "60 to 80": 22, "80 to 100": 11, "100 to 120": 7, "120 to 140": 2, "over 140": 4}, "percent_of_heat_by_branch": {"1": 22, "2": 24, "3": 35, "4": 6, "5": 6, "6": 4, "7 to 12": 4}, "modes_that_carry_the_most_heat": [{"branch": 3, "at": "q = (0, 0, 1/13)", "equivalent_wavevectors": 2, "frequency_cm-1": 21, "speed_km_per_s": 4.6, "lifetime_ps": 150, "percent_of_heat": 4.4}, {"branch": 3, "at": "q = (1/17, 0, 0)", "equivalent_wavevectors": 6, "frequency_cm-1": 23, "speed_km_per_s": 4.0, "lifetime_ps": 55, "percent_of_heat": 4.4}, {"branch": 1, "at": "q = (1/17, 0, 1/13)", "equivalent_wavevectors": 12, "frequency_cm-1": 15, "speed_km_per_s": 2.1, "lifetime_ps": 66, "percent_of_heat": 2.4}, {"branch": 3, "at": "q = (1/17, 0, 2/13)", "equivalent_wavevectors": 12, "frequency_cm-1": 51, "speed_km_per_s": 4.6, "lifetime_ps": 13, "percent_of_heat": 1.8}, {"branch": 3, "at": "q = (1/17, 1/17, 1/13)", "equivalent_wavevectors": 12, "frequency_cm-1": 47, "speed_km_per_s": 4.2, "lifetime_ps": 11, "percent_of_heat": 1.3}, {"branch": 3, "at": "q = (1/17, 0, 1/13)", "equivalent_wavevectors": 12, "frequency_cm-1": 34, "speed_km_per_s": 4.6, "lifetime_ps": 7.0, "percent_of_heat": 1.3}, {"branch": 3, "at": "q = (1/17, 1/17, 0)", "equivalent_wavevectors": 6, "frequency_cm-1": 39, "speed_km_per_s": 3.7, "lifetime_ps": 21, "percent_of_heat": 1.0}, {"branch": 3, "at": "q = (2/17, 1/17, 1/13)", "equivalent_wavevectors": 24, "frequency_cm-1": 63, "speed_km_per_s": 3.6, "lifetime_ps": 6.1, "percent_of_heat": 1.0}], "heat_capacity_weighted_anharmonic_linewidth_percent_of_frequency": 3.4, "cubic_forces_at_classical_thermal_displacements_percent_of_harmonic": 29, "four_phonon_percent_of_heat_carrying_phonons_scattering": 12, "tunnelling_percent_of_conductivity": 4}, "structure": {"cell": {"a": 3.989, "c": 5.634}, "sites": [["Ir", "2a", 0, 0, 0], ["Sn", "2c", "1/3", "2/3", 0.25]], "relaxed_in": "r²SCAN", "starting_structure": "a measured one from the Crystallography Open Database"}, "ground_state": {"method": "r²SCAN", "program": "dft", "energy_above_hull_meV_per_atom": 0, "magnetic_order": "none"}, "notes_on_the_results": {"notes": ["The conductivity would be 14% higher without four-phonon scattering, and 1% lower in the relaxation-time approximation.", "Our own correction for the longest sound waves, which phono3py's mesh samples poorly, gives 6% of the conductivity.", "A separate calculation of its harmonic spectrum, by frozen waves, found no imaginary mode at its own wavevectors."]}, "run_times": {"this_property": ["Drawing of randomly displaced supercells: 1 s on 4 vCPUs (AMD EPYC).", "r²SCAN single point, 82 runs: from 11 s (16 atoms, 4×4×4 k-mesh) to 2.2 min (32 atoms, 80 k-points) on 16 vCPUs, summing to 47 min.", "r²SCAN single point, 6 runs (16 atoms): from 21 s (48 k-points) to 34 s (60 k-points) on 4 vCPUs (AMD EPYC), summing to 2.6 min.", "phono3py and FourPhonon, phonon Boltzmann transport with three-phonon scattering and randomly sampled four-phonon processes, after a fit of force constants to given forces (4 atoms, 3,757 three-phonon q-points): 2.9 min on 16 vCPUs (Intel Xeon).", "Together these used 13 vCPU-hours."]}}